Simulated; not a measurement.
{"material": "amorphous Hf₆₁Zr₂₃Sr₁₆ oxide", "family": "amorphous high-κ oxides", "design": {"base": "Hf", "second": "Sr", "second_percent": 16, "third": "Zr", "third_percent": 23, "fourth": null, "fourth_percent": 0, "nitrogen": 0}, "nominal_atomic_percent": {"Hf": 21.48, "O": 64.79, "Sr": 5.63, "Zr": 8.1}, "method": "One cell of this glass, which learned potentials quenched from the melt and DFT then relaxed. One cell's values scatter about the glass's. Springs kept the hot anions from pairing. So fast a quench leaves more disorder than a real glass has, and the composition may really crystallise or unmix. VASP then calculated the cells in r²SCAN+rVV10 at one k-point, without spin. A cell counts as relaxed if no force is over 0.15 eV/Å. A learned potential proposes how the ions follow a strain or a field, and directions in which it slides are pinned. That can leave one cell's modulus a fifth too high. The moduli are Voigt's averages, an upper bound. Neighbours are counted within 1.32 times the cation's usual distance to its three nearest anions, and their means are over the cations. The mean bond length averages each kind of bond's median. The formation energy is from the elements' crystals and molecules, whose runs had their own cutoff and k-meshes, with no correction. The electrons' responses are plain r²SCAN's. The spectrum is of independent electrons on a finer mesh, with the empty bands raised by HSE06's shift. Tauc's line is fitted where α is 30,000 to 200,000 per cm, and no gap is given where it ends well below the cells' lowest transitions. The index is at 633 nm, from ε∞ in a finite field, with that spectrum's dispersion.", "check_against_measurements": {"summary": "Against measurements on dense films and bulk glasses of oxides and oxynitrides, this method's mean error, and its root-mean-square error in a change, were: density 1% low and 5% (45 cases); Young's modulus 18% low and 21% (29 cases); index 1% high and 3% (34 cases); dielectric constant κ 3% low and 37% (76 cases); Tauc gap 13% low and 23% (31 cases, and 1 with no value). Over amorphous materials of all sorts, they were 1% high and 2% for 50 bond lengths, and 1% high and 13% for 53 coordination numbers. No formation energy or thermal conductivity was compared.", "properties": {"density": {"bar": "met", "least_change_taken_as_resolved": "12%"}, "Young's modulus": {"bar": "missed, with an error in a change of 21% (23% among films), against a bar of 11% and 64% for predicting no change", "least_change_taken_as_resolved": "26%"}, "refractive index": {"bar": "missed, with an error in a change of 4.1% among films, against a bar of 3.5% and 19% for predicting no change", "least_change_taken_as_resolved": "7%"}, "dielectric constant κ": {"bar": "missed, with an error in a change of 37% (45% among films), against a bar of 15% and 90% for predicting no change", "least_change_taken_as_resolved": "57%"}, "Tauc gap": {"bar": "missed, with an error in a change of 23%, against a bar of 9% and 39% for predicting no change", "least_change_taken_as_resolved": "26%"}, "mean bond length": {"bar": "missed, with an error in a change of 2.7% among films, against a bar of 2% and 22% for predicting no change", "least_change_taken_as_resolved": "4%"}, "mean coordination number": {"bar": "missed, with an error in a change of 13% (15% among films), against a bar of 10% and 69% for predicting no change", "least_change_taken_as_resolved": "17%"}}}, "atoms_in_the_cell": {"Hf": 21, "O": 64, "Sr": 6, "Zr": 8}, "density_g_per_cm3": 7.768, "youngs_modulus_gpa": 126.412, "mean_coordination": 6.629, "mean_bond_length_angstrom": 2.219, "formation_energy_ev_per_atom": -3.668, "static_dielectric_constant": 18.115, "refractive_index": 2.062, "tauc_gap_ev": 5.229, "bulk_modulus_gpa": 125.451, "shear_modulus_gpa": 47.45, "electronic_dielectric_constant": 4.125, "hse06_gap_between_levels_at_gamma_ev": 4.992, "failures": [], "structure_from_the_learned_potential": {"cubic_cell_side_angstrom": 10.923, "positions_angstrom": {"Hf": [[9.461, 0.935, 6.581], [6.942, 1.502, 3.638], [3.552, 0.208, 2.714], [4.179, 7.106, 3.531], [9.104, 8.169, 0.506], [0.371, 10.366, 9.956], [1.483, 8.238, 1.384], [8.867, 4.877, 9.582], [6.897, 6.502, 6.314], [1.825, 9.242, 4.736], [7.295, 3.405, 6.356], [1.696, 0.48, 7.029], [4.781, 3.556, 4.384], [5.264, 9.584, 5.26], [1.795, 5.845, 9.323], [10.359, 8.119, 7.51], [6.65, 9.547, 2.19], [3.632, 10.919, 10.472], [10.453, 4.783, 6.939], [3.069, 3.376, 7.586], [9.688, 3.209, 4.105]], "O": [[10.874, 7.012, 2.261], [10.165, 6.157, 8.52], [9.641, 4.786, 2.877], [10.711, 9.366, 0.74], [5.294, 3.366, 7.766], [1.241, 4.125, 10.705], [8.602, 8.732, 2.407], [8.322, 7.846, 6.861], [5.359, 7.576, 5.384], [5.385, 0.129, 3.645], [1.782, 9.951, 2.602], [1.49, 4.831, 7.563], [5.919, 4.805, 5.659], [5.832, 7.678, 2.501], [6.182, 6.658, 8.304], [0.92, 9.473, 6.581], [3.119, 7.23, 1.846], [0.917, 6.667, 0.039], [0.378, 1.58, 5.856], [10.046, 3.531, 8.57], [2.251, 10.448, 8.726], [9.294, 9.944, 6.223], [10.553, 6.639, 5.921], [5.295, 1.006, 9.628], [2.282, 0.391, 4.799], [10.827, 8.761, 4.177], [4.562, 5.171, 3.272], [9.928, 0.895, 10.64], [4.598, 9.364, 9.317], [3.369, 2.282, 3.385], [2.219, 7.17, 4.486], [0.363, 4.241, 5.018], [1.431, 4.836, 2.639], [7.679, 3.486, 4.256], [9.336, 3.148, 6.142], [7.135, 3.984, 9.679], [10.709, 0.446, 8.167], [2.269, 9.232, 10.774], [7.14, 9.548, 4.306], [7.264, 8.899, 0.218], [9.648, 3.682, 0.151], [3.594, 1.374, 7.08], [7.663, 1.637, 7.489], [5.998, 10.361, 6.926], [4.724, 10.027, 1.229], [1.595, 2.256, 8.261], [9.668, 8.867, 9.328], [3.58, 1.308, 1.062], [0.223, 2.216, 3.082], [7.975, 6.689, 4.553], [3.453, 9.321, 6.362], [5.852, 2.857, 2.676], [1.544, 0.96, 10.601], [8.146, 5.042, 7.248], [5.892, 2.058, 5.438], [8.915, 6.197, 0.281], [3.073, 3.672, 5.549], [3.557, 6.794, 9.138], [1.27, 7.676, 8.396], [3.422, 4.309, 9.339], [8.871, 1.202, 4.429], [5.333, 5.335, 0.254], [7.57, 0.507, 1.973], [3.796, 9.181, 3.842]], "Sr": [[7.157, 5.396, 2.485], [7.576, 1.787, 10.771], [3.5, 3.809, 1.21], [7.062, 9.025, 8.66], [10.204, 0.039, 2.489], [4.8, 7.721, 0.184]], "Zr": [[3.097, 8.631, 8.217], [10.922, 5.114, 1.209], [1.678, 2.47, 4.441], [8.84, 8.486, 4.692], [0.245, 2.454, 9.941], [0.533, 6.159, 4.022], [5.391, 5.032, 9.268], [5.524, 1.242, 7.671]]}}, "structure_relaxed_by_dft": {"cubic_cell_side_angstrom": 10.882, "positions_angstrom": {"Hf": [[9.452, 0.949, 6.558], [6.918, 1.482, 3.65], [3.505, 0.221, 2.721], [4.156, 7.085, 3.537], [9.13, 8.101, 0.577], [0.384, 10.274, 9.883], [1.493, 8.186, 1.356], [8.829, 4.833, 9.511], [6.863, 6.5, 6.316], [1.805, 9.178, 4.702], [7.27, 3.41, 6.37], [1.734, 0.449, 6.982], [4.77, 3.538, 4.381], [5.215, 9.586, 5.246], [1.743, 5.811, 9.264], [10.334, 8.082, 7.45], [6.62, 9.522, 2.162], [3.617, 0.003, 10.444], [10.446, 4.731, 6.901], [3.07, 3.347, 7.576], [9.646, 3.213, 4.078]], "O": [[10.71, 7.032, 2.147], [10.226, 6.077, 8.518], [9.581, 4.807, 2.87], [10.703, 9.336, 0.731], [5.275, 3.359, 7.739], [1.192, 4.109, 10.63], [8.592, 8.76, 2.443], [8.299, 7.826, 6.852], [5.325, 7.574, 5.383], [5.31, 0.175, 3.66], [1.731, 9.879, 2.606], [1.515, 4.777, 7.505], [5.903, 4.8, 5.665], [5.82, 7.658, 2.51], [6.183, 6.648, 8.308], [0.88, 9.455, 6.525], [3.137, 7.199, 1.831], [0.914, 6.653, 0.02], [0.407, 1.601, 5.847], [10.001, 3.466, 8.515], [2.261, 10.386, 8.689], [9.265, 9.912, 6.177], [10.517, 6.583, 5.942], [5.272, 1.015, 9.605], [2.273, 0.396, 4.745], [10.795, 8.524, 4.195], [4.551, 5.155, 3.278], [9.879, 0.851, 10.604], [4.621, 9.334, 9.294], [3.353, 2.302, 3.366], [2.196, 7.124, 4.453], [0.353, 4.252, 4.965], [1.392, 4.919, 2.587], [7.638, 3.47, 4.264], [9.301, 3.127, 6.112], [7.086, 3.957, 9.608], [10.674, 0.44, 8.137], [2.301, 9.157, 10.713], [7.077, 9.58, 4.283], [7.273, 8.842, 0.254], [9.567, 3.617, 0.147], [3.607, 1.352, 7.032], [7.653, 1.619, 7.477], [5.978, 10.294, 6.927], [4.698, 9.997, 1.237], [1.619, 2.204, 8.249], [9.661, 8.794, 9.301], [3.549, 1.321, 1.067], [0.233, 2.253, 3.035], [7.926, 6.686, 4.543], [3.391, 9.343, 6.337], [5.842, 2.84, 2.679], [1.534, 0.911, 10.576], [8.155, 5.044, 7.235], [5.881, 2.044, 5.449], [8.861, 6.149, 0.242], [3.073, 3.646, 5.544], [3.556, 6.729, 9.106], [1.292, 7.668, 8.342], [3.39, 4.27, 9.339], [8.871, 1.199, 4.398], [5.333, 5.304, 0.287], [7.536, 0.522, 1.963], [3.767, 9.147, 3.821]], "Sr": [[7.093, 5.373, 2.456], [7.534, 1.797, 10.733], [3.45, 3.834, 1.211], [7.099, 9.019, 8.667], [10.155, 0.122, 2.356], [4.813, 7.691, 0.192]], "Zr": [[3.14, 8.571, 8.202], [10.836, 5.094, 1.172], [1.672, 2.487, 4.425], [8.766, 8.496, 4.661], [0.227, 2.397, 9.895], [0.422, 6.218, 3.977], [5.341, 5.025, 9.25], [5.521, 1.23, 7.643]]}}, "run_times": ["melt and quench on the learned potential PET-MAD-S 1.6 (with VASP's single points, to correct its pressure), 6 runs (97 to 102 atoms): 6,434 to 7,731 s each on 4 vCPUs (AMD EPYC).", "r²SCAN+rVV10 relaxation in VASP, 6 runs (97 to 102 atoms): 414 to 948 s each on 16 vCPUs (AMD EPYC).", "r²SCAN response to a field in VASP, 4 runs (97 to 102 atoms): 965 to 1,862 s each on 16 vCPUs (AMD EPYC, Intel Xeon).", "r²SCAN+rVV10 force constants in VASP, 4 runs (97 to 102 atoms): 756 to 1,417 s each on 16 vCPUs (AMD EPYC).", "r²SCAN+rVV10 elastic constants in VASP, 6 runs (97 to 102 atoms): 1,323 to 1,867 s each on 16 vCPUs (AMD EPYC, Intel Xeon).", "HSE06 levels in VASP, 4 runs (97 to 102 atoms): 296 to 386 s each on 16 vCPUs (AMD EPYC, Intel Xeon).", "r²SCAN optical spectrum in VASP, 4 runs (97 to 102 atoms): 658 to 1,226 s each on 16 vCPUs (AMD EPYC, Intel Xeon)."]}